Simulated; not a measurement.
{"formula": "GdCo9Si2", "space_group": "I4_1/amd", "property": "Mössbauer parameters", "of": {"nucleus": "155Gd"}, "method": {"name": "r²SCAN", "program": "dft", "known_error": "In our tests its isomer shifts missed 17 measured ones by 0.02 mm/s on average, of a range of 0.7."}, "notes": ["The parameters are for atoms at rest. Velocities are for the γ ray of 86.5 keV. The coupling is eQVzz, for the ground level's tabulated quadrupole moment Q of +1270 mb (Stone, IAEA, INDC(NDS)-0833, 2021).", "The isomer shift is against a source in SmPd₃, from the density at the nucleus by a straight line that is fitted to the measured shifts of 17 sites. Thirteen of those sites are in closely related silicides, and none is in an oxide. In our tests on three metals, Vzz was 0.4 to 1.6 times the measured one.", "Spin–orbit coupling is left out, which can move the gradients at and beside Gd. In our tests it moved some heavy elements' by next to nothing, and Bi's in Bi₂Se₃ by over half.", "The gradients are those of the magnetic state, whose order, uneven filling of the orbitals or slight distortion can give a site a gradient or an asymmetry that the structure's symmetry forbids.", "The remaining notes are on the crystal's structure and ground state.", "r²SCAN puts the magnetic metals Cr, Fe and Co too low in energy beside many of their compounds, so one that has been made can seem unstable, most of all where that element is among its competing phases.", "r²SCAN can give a metal moments that are too large, or that the real one lacks, and can choose the wrong order."], "values": {"sites": {"Gd": {"isomer_shift_mm_per_s": 0.32, "quadrupole_coupling_mm_per_s": 1.65, "Vzz_1e21_V_per_m2": 3.75, "asymmetry": 0, "Vzz_axis": "along c (towards a neighbouring Co)"}}}, "structure": {"origin_choice": 2, "cell": {"a": 9.539, "c": 6.472}, "sites": [["Gd", "4a", 0, 0.75, 0.125], ["Co", "4b", 0, 0.25, 0.375], ["Co", "32i", 0.1221, 0.0415, 0.1914], ["Si", "8d", 0, 0, 0.5]], "relaxed_in": "r²SCAN", "starting_structure": "a calculated one from the Open Quantum Materials Database"}, "ground_state": {"method": "r²SCAN", "program": "dft", "energy_above_hull_meV_per_atom": 91, "magnetic_order": "ferrimagnetic"}, "notes_on_the_results": {"notes": ["No hyperfine field is given, since in our tests at Eu and Gd its contact part was 3 to 8 times the whole measured field."]}, "run_times": {"this_property": ["r²SCAN single point with electric field gradients, 2 runs (24 atoms, spin-polarised): 81 s (320 k-points) and 2.4 min (640 k-points) on 16 vCPUs (AMD EPYC)."]}}